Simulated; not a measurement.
{"formula": "Sb2Te5", "space_group": "C2/m", "property": "Seebeck coefficient against doping and temperature", "of": {"carriers": "electrons"}, "method": {"name": "Boltzmann equation at a constant relaxation time, on r²SCAN's bands with spin–orbit coupling and without rVV10", "program": "The DFT code and BoltzTraP2 26.3.1", "known_error": "In our tests on 18 doped crystals with gaps under 1 eV in r²SCAN, it missed 76 measured coefficients by 24 μV/K in the median, and nine in ten by under 100. Our checks add no k-points between the lines that a note describes, so a value can occasionally be off by several times what they show, above all where many bands cross near an edge, as in a supercell."}, "notes": ["The undoped values hang on the gap, and the coefficient above all on the assumption that electrons and holes have the same relaxation time. At 300 K they hold only for a perfect crystal, since a real one's defects can outnumber so few carriers.", "Each mass is that of one parabolic band with as many electrons and the same conductivity or Seebeck coefficient. Those are of the electrons alone, and count the undoped crystal's own among them.", "The values without an axis are for grains of all orientations side by side. In so low a symmetry the axes are the conductivity's principal ones, which are found anew at each doping and temperature.", "While one sign of carrier conducts, the coefficient depends on how the relaxation time changes with energy, and not on its length. The second set of values has scattering in proportion to the density of states, which in doped crystals missed measurements by more, nearly always falling short, and sometimes had the wrong sign.", "Doping only moves the Fermi level in the static crystal's bands, which is crude at 10²¹ per cm³. Phonon drag and polarons are left out, and whether the crystal can be so doped or so heated isn't calculated.", "The remaining notes are on the crystal's structure and ground state.", "Without spin–orbit coupling, a narrow gap in r²SCAN+rVV10 of a compound of Sb, Te, Hg or Tl can be too wide as well as too narrow.", "With spin–orbit coupling a gap in r²SCAN+rVV10 is usually too narrow, so it needn't be nearer the real one than the gap without."], "caution": "Some of these results are doubtful; see the notes after them.", "values": {"net_doping_per_cm3": [1e+18, 1e+19, 1e+20, 1e+21], "seebeck_coefficient_microvolt_per_K": {"300 K": [-361, -177, -59, -36], "600 K": [-214, -267, -131, -69], "900 K": [-115, -212, -193, -94]}, "seebeck_coefficient_with_scattering_by_density_of_states_microvolt_per_K": {"300 K": [-306, -125, -11, 6], "600 K": [-248, -196, -42, 9], "900 K": [-148, -175, -83, 7]}, "seebeck_coefficient_by_axis_microvolt_per_K": {"best conducting": {"300 K": [-364, -180, -63, -29], "600 K": [-236, -271, -128, -54], "900 K": [-120, -213, -183, -75]}, "second": {"300 K": [-355, -170, -51, null], "600 K": [-178, -257, -132, -87], "900 K": [-92, -203, -204, -116]}, "third": {"300 K": [-368, -184, -63, -41], "600 K": [-222, -280, -155, -78], "900 K": [-184, -244, -226, -103]}}, "conductivity_over_relaxation_time_1e18_per_ohm_m_s": {"300 K": [0.16, 1.5, 11, 65], "600 K": [0.32, 1.3, 10, 61], "900 K": [1.3, 1.7, 8.8, 55]}, "conductivity_over_relaxation_time_by_axis_1e18_per_ohm_m_s": {"best conducting": {"300 K": [0.28, 2.6, 20, 100], "600 K": [0.56, 2.3, 18, 95], "900 K": [2.3, 3.0, 16, 84]}, "second": {"300 K": [0.18, 1.6, 10, null], "600 K": [0.35, 1.3, 9.5, 71], "900 K": [1.4, 1.8, 8.8, 66]}, "third": {"300 K": [0.029, 0.28, 2.1, 19], "600 K": [0.066, 0.25, 2.1, 18], "900 K": [0.29, 0.38, 2.1, 16]}}, "undoped_seebeck_coefficient_microvolt_per_K": {"300 K": -171, "600 K": -115, "900 K": -99}, "undoped_seebeck_coefficient_with_scattering_by_density_of_states_microvolt_per_K": {"300 K": -355, "600 K": -207, "900 K": -141}, "undoped_seebeck_coefficient_by_axis_microvolt_per_K": {"best conducting": {"300 K": -234, "600 K": -143, "900 K": -105}, "second": {"300 K": -85, "600 K": -63, "900 K": -74}, "third": {"300 K": -180, "600 K": -161, "900 K": -176}}, "undoped_conductivity_over_relaxation_time_1e18_per_ohm_m_s": {"300 K": 0.0053, "600 K": 0.28, "900 K": 1.3}, "undoped_conductivity_over_relaxation_time_by_axis_1e18_per_ohm_m_s": {"best conducting": {"300 K": 0.0085, "600 K": 0.47, "900 K": 2.3}, "second": {"300 K": 0.0064, "600 K": 0.31, "900 K": 1.4}, "third": {"300 K": 0.001, "600 K": 0.056, "900 K": 0.28}}, "undoped_carriers_of_each_sign_per_cm3": {"300 K": 2.1e+16, "600 K": 1.4e+18, "900 K": 8.4e+18}, "fermi_level_above_the_conduction_band_bottom_eV": {"300 K": [-0.04, 0.03, 0.17, 0.44], "600 K": [-0.12, -0.02, 0.14, 0.42], "900 K": [-0.12, -0.08, 0.1, 0.39]}, "conductivity_mass_in_electron_masses": {"300 K": [0.18, 0.18, 0.26, 0.43], "600 K": [0.22, 0.22, 0.28, 0.46], "900 K": [0.28, 0.28, 0.32, 0.51]}, "seebeck_mass_in_electron_masses": {"300 K": [0.36, 0.36, 0.43, 1.2], "600 K": [0.41, 0.42, 0.55, 1.2], "900 K": [0.55, 0.56, 0.67, 1.1]}, "highest_power_factor_over_relaxation_time_1e10_W_per_m_K2_s": {"300 K": 9.0, "600 K": 30, "900 K": 51}, "doping_at_that_power_factor_per_cm3": {"300 K": 5e+20, "600 K": 7e+20, "900 K": 7e+20}, "seebeck_coefficient_at_that_power_factor_microvolt_per_K": {"300 K": -47, "600 K": -80, "900 K": -111}, "with_a_coefficient_of_at_least_100_microvolt_per_K": {"highest_power_factor_over_relaxation_time_1e10_W_per_m_K2_s": {"300 K": 4.9, "600 K": 26}, "doping_at_that_power_factor_per_cm3": {"300 K": 2e+19, "600 K": 3e+20}, "seebeck_coefficient_at_that_power_factor_microvolt_per_K": {"300 K": -145, "600 K": -100}}, "gap_of_these_bands_eV": 0.31}, "structure": {"cell": {"a": 15.301, "b": 4.145, "c": 9.238, "beta": 110.61}, "sites": [["Sb", "4i", 0.3756, 0, 0.6731], ["Te", "2a", 0, 0, 0], ["Te", "4i", 0.1339, 0, 0.5429], ["Te", "4i", 0.4239, 0, 0.1633]], "relaxed_in": "r²SCAN+rVV10", "starting_structure": "a calculated one from the Open Quantum Materials Database"}, "ground_state": {"method": "r²SCAN+rVV10", "program": "dft", "energy_above_hull_meV_per_atom": 109, "magnetic_order": "none"}, "notes_on_the_results": {"notes": ["The undoped crystal's own electrons and holes change the coefficient by 10 μV/K or more up to 10¹⁹ per cm³ at 600 K and up to 10¹⁹ at 900 K, and the second set's often at heavier doping and lower temperature too. Those values hang on the gap, and on giving electrons and holes the same relaxation time. r²SCAN usually makes a gap too narrow. HSE06 gives these bands a gap of 0.49 eV.", "The bands have a gap of 0.31 eV, against a gap of 0.43 eV without spin–orbit coupling.", "Within 0.3 eV of their bottom, the conduction bands have minima at a point near k = (0.35, 0, 0.35) (2 valleys), at a point near k = (0, 0.33, 0) (2 valleys, 0.24 eV higher) and at a point near k = (0.99, 0.3, −0.5) (2 valleys, 0.26 eV higher). Here k is in the reciprocal axes of the conventional cell. Valleys with a barrier of under 15 meV between them count as one. Where two bands cross, the interpolation can make the crossing look like a valley.", "The sums count the calculated bands' states within 1.2 eV of the band edges, with BoltzTraP2's limit on the Fermi function's argument (fd._FD_XMAX) set to 60. For the second set, our script finds the mean squared velocity at each energy in bins of 0.005 meV, on up to eight randomly shifted k-meshes.", "BoltzTraP2 interpolated the bands from 1,986 k-points that symmetry leaves distinct, and misses further points near the edges by about 1 meV. The crystal's lattice planes lie up to 8.6 Å apart, so each k-point near a band edge was put on a line of 12 across the zone, at right angles to those planes. As a check, the sums were repeated with lines of half as many, and with a Fourier series that is smoother from one line to the next, each time with other random shifts. That changes the given tables of Seebeck coefficients and conductivities by 5% or less, with a coefficient's size taken as at least 86 μV/K and at most 500. Any that it changes by over 5%, or doesn't give, is null, as is an axis's coefficient wherever its conductivity is. So is any mass or power factor that rests on one, or itself changes by over 10%, or whose best doping isn't settled.", "The highest power factor is sought among the dopings of 10¹⁷ to 10²¹ per cm³ that give the coefficient the carriers' own sign, and leave the Fermi level within 0.5 eV of the gap. At 300 and 600 K its coefficient is under 100 μV/K in size, so the carriers' own conduction of heat would leave a poor thermoelectric."]}, "run_times": {"this_property": ["r²SCAN single point, 2 runs (7 atoms): 6 s (36 k-points) and 14 s (144 k-points) on 4 vCPUs (AMD EPYC).", "r²SCAN single point with band energies (7 atoms, 96 k-points, bands at 158 k-points): 12 s on 16 vCPUs (AMD EPYC).", "r²SCAN single point with band energies, 3 runs (7 atoms, 96 k-points): from 16 s (bands at 40 k-points) to 18 s (bands at 20 k-points) on 4 vCPUs (AMD EPYC), summing to 51 s.", "r²SCAN+SOC single point with band energies, 4 runs (7 atoms, 80 k-points): from 18 s (bands at 43 k-points) to 64 s (bands at 236 k-points) on 16 vCPUs (AMD EPYC), summing to 3.0 min.", "r²SCAN+SOC single point with band energies, 6 runs (7 atoms, 80 k-points): from 48 s to 1.9 min (both of those: bands at 234 k-points) on 16 vCPUs (Intel Xeon), summing to 7.9 min.", "BoltzTraP2, band interpolation and Boltzmann transport, 3 runs (7 atoms, 9 bands): from 37 s to 95 s (both of those: 1,986 irreducible k-points) on 4 vCPUs (AMD EPYC), summing to 3.4 min.", "BoltzTraP2, band interpolation and search for valleys (7 atoms, 9 bands, 589 irreducible k-points): 25 s on 4 vCPUs (Intel Xeon).", "Together these used 3.3 vCPU-hours."]}}